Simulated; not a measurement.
{"formula": "TaVMn", "space_group": "Cmcm", "property": "magnetic ground state among collinear orders", "method": {"name": "r²SCAN", "program": "dft", "known_error": "On metals of V to Ni other than oxides and halides in our tests, it told rightly whether a magnet has a net moment or is an antiferromagnet in 82 of 96, made strong magnets' net moments 14% too large on average, and gave moments to 13 of 22 that have no magnetic order. Its competing phases and elements may have used any of our builds. Put on one zero, their energies agreed within 0.13 meV per atom in nine of ten, but about one magnetic run in fifty ended in another state."}, "notes": ["The values leave out spin–orbit coupling."], "structure": {"cell": {"a": 3.013, "b": 13.038, "c": 4.228}, "sites": [["Ta", "4c", 0, 0.0824, 0.25], ["V", "4c", 0, 0.7586, 0.25], ["Mn", "4c", 0, 0.4139, 0.25]], "relaxed_in": "r²SCAN", "starting_structure": "a calculated one from the Alexandria database"}, "values": {"magnetic_order": "none", "kind_of_order_is_decided_in_this_method": true, "net_moment_μB_per_formula_unit": 0.0}, "ground_state": {"method": "r²SCAN", "program": "dft", "energy_above_hull_meV_per_atom": 84}, "notes_on_the_results": {"notes": ["Another structure of this formula, one from Alexandria in space group Imma, lies 78 meV per atom below the crystal.", "No lower state came from starting with parallel or opposed spins."]}}